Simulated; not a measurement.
{"formula": "BaSe2", "space_group": "C2/c", "property": "point defect", "of": {"defect": "F on Se's site"}, "method": {"name": "DD-RSH-CAM supercell at one k-point, with the atoms held where r²SCAN+rVV10 left them after a search in PBEsol, and corrected for its size", "program": "VASP 6.6.1, with our DFT code for the band gap and the permittivities, and pydefect 0.10.1 for the correction", "known_error": "Seventeen donors' levels were 0.19 eV from measured ones on average, but the six deeper than 0.1 eV were 0.4 off and the worst 1.7."}, "notes": ["Charges from +1 to −1 were calculated, in a supercell of 48 atoms whose images lie 9.9 Å apart. There, at one mean-value k-point, away from Γ, VASP relaxed eleven defect structures with PBEsol, and then, with r²SCAN+rVV10, the best at each charge that the defect held. A relaxation stops, often at its first step in the second functional, once it is predicted to gain under 4 meV more in the first or 8 meV in the second, and that gain is counted. One that runs out of steps may have up to 50 meV left. The size correction (after Kumagai and Oba) uses a static permittivity of 8.4 to 13.5 by axis.", "Only the nearest neighbours are listed, so longer bonds may be left out."], "caution": "Some of these results are doubtful; see the notes after them.", "structure": {"cell": {"a": 9.775, "b": 4.915, "c": 9.314, "beta": 117.87}, "sites": [["Ba", "4e", 0, 0.1279, 0.25], ["Se", "8f", 0.1567, 0.3711, 0.0271]], "relaxed_in": "r²SCAN+rVV10", "starting_structure": "a measured one from the Crystallography Open Database"}, "values": {"host_band_gap_eV": 2.0, "stable_charges": [1, 0, -1], "transition_levels": [{"charges": "+1/0", "above_valence_band_eV": 0.65, "below_conduction_band_eV": 1.35}, {"charges": "0/-1", "above_valence_band_eV": 0.89, "below_conduction_band_eV": 1.11}]}, "ground_state": {"method": "r²SCAN+rVV10", "program": "our DFT code", "energy_above_hull_meV_per_atom": 11, "magnetic_order": "none"}, "notes_on_the_results": {"notes": ["VASP then ran DD-RSH-CAM on three of the defect's structures and on the perfect cell, with the atoms held. Those are the states that were stable in r²SCAN or might become so, and the hybrid hasn't tested any other charge. The valence-band top is the perfect cell's highest level, moved by r²SCAN's step from its k-point to the true top, and the gap of 2.0 eV is DD-RSH-CAM's by our DFT code. DD-RSH-CAM's share of exact exchange falls from 100% at short range to 15% at long range, which is the inverse of the crystal's electronic permittivity, and is half way between at 0.4 Å.", "As the Fermi level rises through the gap, the defect's charge goes from +1 to 0, then −1. (+1/0) lies 0.65 eV above the valence-band top and 1.35 eV below the conduction-band bottom. (0/−1) lies 0.89 eV above the valence-band top and 1.11 eV below the conduction-band bottom.", "Counting from the valence-band top, the study from r²SCAN+rVV10's energies, in HSE06's gap of 1.6 eV, has (+1/0) unsettled at 0.36 eV; (0/−1) at 0.57 eV. That puts (0/−1) 1.07 eV below HSE06's conduction-band bottom. That study's energy at a charge of 0 isn't plain r²SCAN's, whose self-interaction tends to spread a carrier. The trapped hole's energy is taken from its orbital, as calculated in the same structure without that carrier.", "At a charge of +1, it has 3 Ba at 2.59 to 2.86 Å and 1 Se at 3.11 Å, where Se had 2 Se at 2.42 to 3.13 Å (of which 1 Se is now 3.78 Å away), and lies 0.8 Å off the site, and one Se atom has moved 1.1 Å away from the defect's site. At a charge of 0, with one unpaired electron and 80% of the atoms' spin on three Se, it has 3 Ba at 2.64 to 2.81 Å and 2 Se at 2.95 to 3.19 Å, where Se had 2 Se at 2.42 to 3.13 Å, and lies 0.8 Å off the site. At a charge of −1, it has 3 Ba at 2.61 to 2.83 Å and 1 Se at 2.88 Å, where Se had 1 Se at 2.42 Å (of which 1 Se is now 3.27 Å away), and lies 0.9 Å off the site.", "At a charge of +1, DD-RSH-CAM leaves a force of 0.9 eV/Å, net of any in the perfect cell, on an atom, so that state might gain up to some tenths of an eV by relaxing. With self-interaction taken out, the study in r²SCAN traps a hole 0.57 eV from the valence-band top, at a charge of 0. Methods can differ by half an eV or more on such a carrier, even on one structure.", "The remaining notes are on the crystal's structure and ground state.", "At its size, the gap in r²SCAN+rVV10 is typically 20 to 40% too narrow, by our tests, and can be under half the real one."]}, "run_times": {"this_property": ["Our DFT code, r²SCAN DFPT permittivity and Born charges with their ground state (6 atoms, 120 k-points, 800-point k-mesh for the density and further k-points of its own for the field's response): 1.8 min on 16 vCPUs (AMD EPYC).", "Our DFT code, RPA@r²SCAN dielectric matrix at one q-point with its ground state (6 atoms, 3 k-points, 825 empty bands, 150 eV screening cutoff): 14 s on 16 vCPUs (AMD EPYC).", "Our DFT code, DD-RSH-CAM single point (6 atoms, 81 k-points): 60 s on 16 vCPUs (AMD EPYC).", "Our DFT code, DD-RSH-CAM's screened stand-in single point with band energies (6 atoms, 81 k-points, bands at 7 k-points): 2.0 min on 16 vCPUs (AMD EPYC).", "Our DFT code, r²SCAN single point, 2 runs (6 atoms): 7 s (60 k-points) and 14 s (240 k-points) on 4 vCPUs (AMD EPYC).", "Our DFT code, r²SCAN single point with band energies, 5 runs (6 atoms): from 6 s (60 k-points, bands at 15 k-points) to 15 s (60 k-points, bands at 103 k-points) on 4 vCPUs (AMD EPYC), summing to 53 s.", "Our DFT code, HSE06 single point with band energies (6 atoms, 81 k-points, bands at 7 k-points): 2.0 min on 16 vCPUs (AMD EPYC).", "Our DFT code, r²SCAN DFPT Γ-point phonons, permittivity and Born charges with their ground state (6 atoms, 120 k-points, 800-point k-mesh for the density and further k-points of its own for the field's response): 2.3 min on 16 vCPUs (AMD EPYC).", "pydefect, finite-size charge corrections, 28 runs: 2 to 5 s each on 4 vCPUs (AMD EPYC), summing to 88 s.", "Its runs, timed or not, include those on the perfect crystal, and the semilocal search for the defect's structures."]}}